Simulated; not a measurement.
{"formula": "Ba3GeO5", "space_group": "P-43m", "property": "effective masses", "method": {"name": "r²SCAN without spin–orbit coupling or phonons, as the bare bands' conductivity masses, averaged over each edge's carriers at 300 K", "program": "The DFT code and BoltzTraP2 26.3.1", "known_error": "In our tests against HSE06 with spin–orbit coupling, r²SCAN's mean masses were 8% off for the electrons of 12 semiconductors and 13% off for the holes of nine, which were mostly too light."}, "notes": ["The distance to the next band is the least at one k-point, among the states within 0.1 eV of the edge.", "The remaining notes are on the crystal's structure and ground state.", "The gap in r²SCAN is typically 20 to 30% too narrow, by our tests."], "values": {"electron_mass_mₑ": 0.42, "electron_density_of_states_mass_mₑ": 0.42, "effective_density_of_conduction_states_at_300_K_per_cm3": 6.8e+18, "conduction_bottom_at": "Γ", "distance_to_the_next_conduction_band_eV": 1.13, "hole_mass_mₑ": 1.3, "hole_density_of_states_mass_mₑ": 9.0, "effective_density_of_valence_states_at_300_K_per_cm3": 6.8e+20, "valence_top_at": "Γ", "distance_to_the_next_valence_band_eV": 0.0}, "structure": {"cell": {"a": 5.57}, "sites": [["Ba", "3c", 0, 0.5, 0.5], ["Ge", "1a", 0, 0, 0], ["O", "1b", 0.5, 0.5, 0.5], ["O", "4e", 0.1828, 0.1828, 0.1828]], "relaxed_in": "r²SCAN", "starting_structure": "a calculated one from the Open Quantum Materials Database"}, "ground_state": {"method": "r²SCAN", "program": "dft", "energy_above_hull_meV_per_atom": 73, "magnetic_order": "none"}, "notes_on_the_results": {"notes": ["Three bands meet at the valence top.", "The remaining notes are on the crystal's structure and ground state.", "The crystal lies 73 meV per atom above another structure of this formula, one from the Materials Project in space group P4/ncc."]}, "run_times": {"this_property": ["r²SCAN single point with band energies, 3 runs (9 atoms, 54 k-points): from 7 s (bands at 1 k-point) to 25 s (bands at 120 k-points) on 4 vCPUs (AMD EPYC), summing to 42 s.", "r²SCAN single point with band energies, 4 runs (9 atoms, 54 k-points): from 9 s (bands at 242 k-points) to 17 s (bands at 320 k-points) on 16 vCPUs (AMD EPYC), summing to 47 s.", "BoltzTraP2, band interpolation and Boltzmann transport (9 atoms, 4 bands, 615 irreducible k-points): 32 s on 4 vCPUs (AMD EPYC).", "Together these used 17 vCPU-minutes."]}}